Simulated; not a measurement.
{"material": "amorphous SiO₂/largely crystalline HfO₂ with an oxide layer of Ho, at 3.6×10¹⁴ cations/cm²", "family": "thinner and thicker dipole layers between amorphous silica and largely crystalline hafnia", "design": {"dopant": "Ho", "codopant": null, "share": 50, "cations": 4}, "added_cations_1e14_per_cm2": {"Ho": 3.63}, "method": "Learned potentials made this structure. NEP89 quenched the two films, and PET-MAD relaxed them, and then, with every mass set to 25 u, melted the middle of the stack at 5000 K, held it at 3200 K for 4.5 ps, cooled it to 1400 K in 9 ps and then to 100 K, and relaxed it. r²SCAN in our DFT code at 500 eV (PAW, Γ point, dipole correction) then relaxed it for up to 12 steps, towards 0.12 eV/Å. Atoms tagged 0 stayed where the potentials put them, and those tagged 2 moved as one body. The undoped stacks' and crystalline oxides' values were calculated beforehand in our DFT code, with the same PAW files. A threshold shift is the vacuum step of a blank, which is the same stack with a layer of HfO₂, less this stack's. The learned potential is poor for open 4f shells, so it melted Y in place of Ho, and only the DFT relaxation tells the two apart. There Ho is trivalent, with its 4f electrons held in the core, so their levels are left out of the gap. The blank's layer has as many cations as this one. What HSE06 adds to the blank is taken from a blank with eight. No cell was tested for whether bonds still join the silica to the hafnia.", "check_against_measurements": "At this dose the method failed its check. With La, Al and Y, mean shifts from the blank were 0.165 V off, where predicting no shift gives 0.166, though the three came out in the measured order. From the stack with no layer, which wasn't the check's zero, they were 0.05 V off. The measured values were interpolated or scaled from other doses, and the other elements and quantities are unchecked at this one. No measured shift was compared for Ho.", "limits": "There is no silicon channel, gate metal or fixed charge, and the layer was put at the interface by hand. The potentials have no explicit long-range electrostatics. PET-MAD's energies favour large dipoles more than r²SCAN's do, so it probably exaggerates differences between layers. The slab's free faces can set its gap. The melt's height is fixed by an assumed volume for each oxide, which the added thickness mostly repeats.", "note": "This is one small glass. Its step scatters from glass to glass by 0.6 to 1.2 V, depending on the layer, so only the mean of many is a prediction. A state's shares are as our DFT code divides it among the atoms, and another division would give other shares.", "caution": "Some of these results are doubtful; see the notes after them.", "zero_of_the_shifts": "The blank only adds HfO₂ to HfO₂, which should shift nothing, yet its vacuum step lies 0.21 ± 0.05 V from that of the stack with no layer, for an unknown cause. So the zero of these shifts is unsure by about that much, and those from the blank were mostly more negative than the measured ones. This layer's mean shift is negative from the blank and positive from the stack with no layer, so the calculation doesn't show which way it moves a threshold.", "threshold_shift_of_all_cells_V": {"mean": -0.063, "standard_error": 0.062, "cells": 128, "mean_from_the_stack_with_no_layer": 0.15}, "r2SCAN": {"vacuum_step_hafnia_less_silica_eV": -0.661, "slab_gap_eV": 4.36, "highest_filled_state_shares": {"Si": 0.0, "O": 0.94, "Hf": 0.04, "Ho": 0.03}, "lowest_empty_state_shares": {"Si": 0.11, "O": 0.59, "Hf": 0.22, "Ho": 0.08}, "threshold_shift_V": -0.52, "largest_force_left_eV_per_angstrom": 0.072, "dopants": {"Ho": {"effective_coordination_number": 4.75, "oxygen_bond_angstrom": 2.209, "share_of_its_oxygens_on_Si": 0.5, "share_of_its_oxygens_on_Hf": 0.5}}, "Si_O_Si_bridges": 45, "oxygens_on_one_Si": 6, "O_O_bonds": 0}, "structure_from_the_learned_potentials": {"cell_angstrom": [10.5, 10.5, 28.0], "elements": "Si O O O O O O O O O Si Si O Si O O O O O Si O O Si Si Si O O Si O O O O O Si Si Si Si O O O Si O Si O O Si O Si O O O O O O O Si Si O O Si O Si Si O O Si O O O O O Si Hf Hf O Hf Hf O O O Hf O Hf O O O O O O O O O O O Hf Hf O O O O O O O O O O O Hf O O O Hf O Hf Hf O Hf O O Hf O Hf Hf O O Hf O O Hf O O Hf Hf O Hf O O O Hf O Hf O O Hf Ho O O O Ho Ho Ho O O O", "tags": "0100100000001111101000011001101000111101010101101010101100100110000111101112121222122222222111221122211212211212121112121222111221112121111212211111111111", "positions_angstrom": [[1.001, 0.464, 6.309], [0.611, 9.396, 10.292], [0.733, 9.462, 5.683], [10.414, 1.648, 5.968], [1.724, 0.586, 11.885], [9.079, 9.995, 8.647], [3.467, 5.588, 7.522], [7.79, 6.24, 5.321], [2.524, 7.428, 5.696], [0.857, 7.606, 7.634], [3.625, 1.691, 6.773], [9.263, 5.832, 5.904], [6.764, 0.857, 12.158], [3.851, 8.981, 12.864], [5.576, 2.18, 10.122], [6.749, 3.616, 12.054], [6.899, 6.361, 11.78], [1.061, 4.887, 7.871], [10.322, 9.316, 12.899], [0.24, 6.236, 8.264], [2.949, 3.075, 7.26], [9.174, 3.035, 8.001], [0.988, 7.881, 6.032], [6.42, 4.927, 11.119], [3.368, 4.075, 11.122], [4.939, 6.402, 5.373], [7.831, 2.153, 5.943], [9.77, 2.288, 11.103], [0.303, 6.17, 9.892], [4.55, 7.909, 7.454], [3.444, 2.606, 11.85], [6.599, 3.22, 8.001], [0.977, 0.293, 7.915], [2.572, 4.368, 8.134], [6.718, 2.157, 11.313], [0.056, 10.477, 9.211], [0.556, 5.262, 11.255], [7.394, 8.939, 10.518], [10.41, 6.859, 5.312], [7.508, 8.358, 13.371], [3.802, 6.824, 6.488], [8.149, 2.343, 10.289], [9.294, 2.764, 6.377], [7.427, 4.71, 9.82], [5.089, 1.95, 6.105], [6.337, 7.827, 11.142], [2.901, 3.864, 9.6], [7.906, 3.385, 8.978], [10.346, 3.796, 10.987], [3.947, 0.714, 8.007], [3.95, 8.246, 14.29], [9.305, 6.053, 7.528], [10.47, 1.4, 9.967], [6.349, 5.993, 7.483], [2.154, 5.01, 11.697], [3.295, 0.979, 11.785], [7.565, 9.588, 8.977], [6.233, 4.165, 5.547], [2.332, 8.581, 12.303], [6.339, 5.727, 5.877], [6.504, 0.295, 8.751], [5.003, 0.848, 9.285], [1.032, 9.579, 11.887], [2.498, 0.951, 5.862], [7.126, 8.416, 7.958], [6.422, 2.822, 6.414], [9.533, 4.225, 5.652], [10.463, 6.037, 12.499], [5.66, 7.199, 9.768], [4.786, 4.874, 11.072], [4.004, 0.298, 10.457], [5.906, 7.376, 8.189], [1.844, 2.887, 18.563], [8.841, 2.942, 18.514], [0.122, 9.494, 19.062], [8.84, 7.075, 22.26], [5.312, 8.046, 18.529], [1.836, 8.329, 20.675], [3.395, 5.442, 15.118], [1.839, 0.355, 20.87], [3.589, 9.741, 21.159], [5.338, 8.329, 20.677], [6.962, 5.428, 17.115], [0.092, 5.925, 22.683], [3.588, 3.118, 22.63], [8.839, 5.603, 20.874], [0.089, 8.365, 22.632], [5.337, 3.079, 20.674], [7.085, 3.117, 22.629], [7.088, 8.368, 22.635], [3.59, 0.678, 22.684], [5.37, 4.17, 16.993], [3.574, 1.682, 18.878], [3.604, 9.468, 19.009], [3.589, 4.49, 21.159], [0.089, 9.74, 21.162], [5.081, 8.431, 11.95], [1.955, 6.787, 16.831], [0.089, 3.117, 22.628], [7.088, 0.678, 22.688], [1.839, 3.08, 20.674], [5.275, 9.356, 17.002], [0.098, 4.248, 18.994], [3.59, 5.928, 22.686], [5.278, 1.365, 17.029], [8.838, 8.33, 20.677], [5.341, 0.354, 20.87], [0.112, 0.315, 17.476], [8.844, 4.465, 17.041], [5.338, 5.604, 20.87], [3.589, 4.205, 18.946], [7.088, 9.74, 21.164], [10.444, 6.997, 18.393], [1.84, 7.075, 22.257], [5.35, 2.83, 18.539], [7.08, 4.262, 18.992], [7.128, 0.291, 17.187], [8.838, 0.353, 20.874], [7.115, 10.274, 15.244], [5.339, 1.825, 22.257], [7.075, 9.506, 18.964], [8.839, 1.826, 22.259], [5.338, 7.075, 22.26], [7.087, 5.928, 22.684], [1.843, 1.438, 17.022], [3.566, 0.29, 17.447], [7.131, 1.774, 18.692], [0.089, 0.678, 22.684], [1.84, 1.827, 22.257], [7.253, 6.985, 18.41], [3.583, 6.948, 18.722], [1.86, 8.065, 18.475], [7.087, 4.491, 21.159], [0.083, 1.729, 18.881], [0.09, 4.491, 21.158], [1.834, 9.482, 17.06], [5.278, 6.749, 16.879], [7.421, 6.38, 15.39], [8.833, 8.242, 18.616], [1.842, 5.605, 20.867], [0.202, 5.455, 17.096], [3.585, 8.368, 22.629], [8.838, 3.079, 20.675], [3.606, 5.45, 17.097], [8.3, 10.396, 13.373], [8.972, 9.436, 17.062], [10.436, 6.252, 15.262], [1.793, 4.215, 17.031], [6.066, 8.219, 15.123], [2.029, 6.796, 14.517], [8.847, 6.718, 13.767], [9.426, 1.681, 12.493], [8.94, 1.477, 16.96], [3.955, 0.11, 13.008]]}, "structure_after_r2SCAN": {"cell_angstrom": [10.5, 10.5, 28.0], "elements": "Si O O O O O O O O O Si Si O Si O O O O O Si O O Si Si Si O O Si O O O O O Si Si Si Si O O O Si O Si O O Si O Si O O O O O O O Si Si O O Si O Si Si O O Si O O O O O Si Hf Hf O Hf Hf O O O Hf O Hf O O O O O O O O O O O Hf Hf O O O O O O O O O O O Hf O O O Hf O Hf Hf O Hf O O Hf O Hf Hf O O Hf O O Hf O O Hf Hf O Hf O O O Hf O Hf O O Hf Ho O O O Ho Ho Ho O O O", "tags": "0100100000001111101000011001101000111101010101101010101100100110000111101112121222122222222111221122211212211212121112121222111221112121111212211111111111", "positions_angstrom": [[1.001, 0.464, 6.309], [0.612, 9.378, 10.245], [0.733, 9.462, 5.683], [10.414, 1.648, 5.968], [1.676, 0.558, 11.885], [9.079, 9.995, 8.647], [3.467, 5.588, 7.522], [7.79, 6.24, 5.321], [2.524, 7.428, 5.696], [0.857, 7.606, 7.634], [3.625, 1.691, 6.773], [9.263, 5.832, 5.904], [6.647, 0.907, 12.082], [3.845, 9.004, 12.752], [5.525, 2.217, 10.055], [6.704, 3.638, 12.001], [6.932, 6.33, 11.794], [1.061, 4.887, 7.871], [10.25, 9.193, 12.785], [0.24, 6.236, 8.264], [2.949, 3.075, 7.26], [9.174, 3.035, 8.001], [0.988, 7.881, 6.032], [6.413, 4.976, 11.082], [3.368, 4.095, 11.114], [4.939, 6.402, 5.373], [7.831, 2.153, 5.943], [9.754, 2.296, 11.052], [0.318, 6.19, 9.88], [4.55, 7.909, 7.454], [3.394, 2.623, 11.843], [6.599, 3.22, 8.001], [0.977, 0.293, 7.915], [2.572, 4.368, 8.134], [6.644, 2.211, 11.252], [0.041, 10.47, 9.186], [0.561, 5.239, 11.203], [7.48, 9.035, 10.51], [10.41, 6.859, 5.312], [7.288, 8.419, 12.842], [3.802, 6.824, 6.488], [8.128, 2.334, 10.274], [9.294, 2.764, 6.377], [7.449, 4.714, 9.802], [5.089, 1.95, 6.105], [6.488, 7.919, 11.315], [2.862, 3.867, 9.606], [7.906, 3.385, 8.978], [10.36, 3.785, 10.912], [3.947, 0.714, 8.007], [3.97, 8.27, 14.169], [9.305, 6.053, 7.528], [10.46, 1.388, 9.946], [6.349, 5.993, 7.483], [2.15, 5.036, 11.69], [3.245, 1.001, 11.762], [7.565, 9.588, 8.977], [6.233, 4.165, 5.547], [2.297, 8.564, 12.263], [6.339, 5.727, 5.877], [6.504, 0.295, 8.751], [4.998, 0.841, 9.276], [1.012, 9.545, 11.829], [2.498, 0.951, 5.862], [7.126, 8.416, 7.958], [6.422, 2.822, 6.414], [9.533, 4.225, 5.652], [10.445, 6.001, 12.427], [5.827, 7.232, 9.8], [4.771, 4.896, 11.028], [3.958, 0.335, 10.438], [5.906, 7.376, 8.189], [2.078, 3.022, 18.161], [9.071, 3.089, 18.116], [0.358, 9.674, 18.656], [9.079, 7.256, 21.853], [5.514, 8.178, 18.168], [2.075, 8.51, 20.269], [3.61, 5.476, 14.75], [2.078, 0.535, 20.463], [3.828, 9.922, 20.752], [5.578, 8.51, 20.271], [7.202, 5.579, 16.746], [0.331, 6.106, 22.276], [3.828, 3.299, 22.224], [9.078, 5.783, 20.467], [0.328, 8.546, 22.225], [5.576, 3.259, 20.267], [7.324, 3.298, 22.223], [7.327, 8.548, 22.228], [3.829, 0.859, 22.277], [5.628, 4.301, 16.591], [3.822, 1.835, 18.464], [3.824, 9.627, 18.617], [3.828, 4.671, 20.752], [0.328, 9.92, 20.755], [4.99, 8.458, 11.778], [2.196, 6.899, 16.464], [0.329, 3.297, 22.222], [7.327, 0.858, 22.282], [2.078, 3.26, 20.267], [5.436, 9.464, 16.632], [0.322, 4.408, 18.605], [3.829, 6.108, 22.28], [5.549, 1.484, 16.636], [9.077, 8.51, 20.271], [5.58, 0.534, 20.463], [0.357, 0.462, 17.056], [9.071, 4.614, 16.654], [5.577, 5.785, 20.464], [3.822, 4.35, 18.529], [7.328, 9.921, 20.757], [10.689, 7.164, 18.053], [2.08, 7.255, 21.851], [5.592, 2.974, 18.136], [7.312, 4.43, 18.59], [7.379, 0.429, 16.832], [9.077, 0.534, 20.468], [7.304, 10.189, 14.924], [5.579, 2.006, 21.851], [7.329, 9.684, 18.546], [9.078, 2.006, 21.852], [5.577, 7.256, 21.853], [7.326, 6.109, 22.277], [2.088, 1.584, 16.627], [3.802, 0.43, 17.046], [7.369, 1.929, 18.322], [0.329, 0.858, 22.278], [2.079, 2.007, 21.85], [7.489, 7.158, 18.017], [3.805, 7.098, 18.361], [2.095, 8.222, 18.086], [7.326, 4.671, 20.752], [0.308, 1.891, 18.452], [0.329, 4.671, 20.752], [2.068, 9.623, 16.662], [5.486, 6.86, 16.528], [7.645, 6.645, 15.072], [9.081, 8.403, 18.217], [2.081, 5.785, 20.46], [0.419, 5.606, 16.781], [3.824, 8.549, 22.222], [9.077, 3.26, 20.268], [3.829, 5.555, 16.714], [8.251, 10.427, 13.055], [9.255, 9.57, 16.645], [10.6, 6.512, 15.018], [1.988, 4.344, 16.639], [6.107, 8.262, 14.848], [2.178, 6.787, 14.191], [9.101, 7.115, 13.561], [9.439, 1.686, 12.448], [9.138, 1.614, 16.561], [3.911, 0.126, 12.97]]}, "notes_on_the_results": {"known_limit": "Where our DFT code holds a lanthanide's 4f shell in the core, it uses pslibrary's PAW files with an added f projector. That projector was set by agreement with VASP, so a repeat in VASP isn't wholly independent. "}, "run_times": ["melt and quench of 2 cells with the learned potential PET-MAD, 64 runs (154 atoms): 1,901 to 5,498 s each on 4 vCPUs (AMD EPYC, Intel Xeon).", "r²SCAN relaxation in our DFT code, 128 runs (154 atoms): 103 to 530 s each on 16 vCPUs (AMD EPYC, Intel Xeon).", "HSE06 single point in our DFT code, 4 runs (154 atoms): 610 to 1,066 s each on 16 vCPUs (AMD EPYC, Intel Xeon)."]}